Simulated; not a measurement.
{"formula": "MgAl2SiN4", "space_group": "I-42m", "property": "point defect", "of": {"defect": "B on Si's site"}, "method": {"name": "HSE06 supercell at one k-point, with the atoms held where r²SCAN left them after a search in PBEsol, and corrected for its size", "program": "VASP 6.6.1, with our DFT code for the band gap and the permittivities, and pydefect 0.10.1 for the correction", "known_error": "Only two deep acceptors' levels were checked, which were 0.06 and 0.13 eV deeper than measured; it binds localised holes less deeply than our study in r²SCAN, by up to 2 eV in the widest gaps."}, "notes": ["Charges from +3 to −1 were calculated, in a supercell of 80 atoms whose images lie 9.5 Å apart. There, at one mean-value k-point, away from Γ, VASP relaxed 16 defect structures with PBEsol, and then, with r²SCAN, the best at each charge that the defect held. A relaxation stops, often at its first step in the second functional, once it is predicted to gain under 4 meV more in the first or 8 meV in the second, and that gain is counted. One that runs out of steps may have up to 50 meV left. The size correction (after Kumagai and Oba) uses a static permittivity of 7.8 to 8.6 by axis.", "This B has no valence electron left to give once the defect's charge is −1, so at +1 the further holes are on the host's atoms. Only the nearest neighbours are listed, so longer bonds may be left out.", "The remaining notes are on the crystal's structure and ground state.", "The gap in r²SCAN is typically 20 to 30% too narrow, by our tests."], "caution": "Some of these results are doubtful; see the notes after them.", "values": {"host_band_gap_eV": 4.48, "stable_charges": [1, 0, -1], "further_charges_may_be_stable": true, "transition_levels": [{"charges": "+1/0", "above_valence_band_eV": 1.23, "below_conduction_band_eV": 3.26}, {"charges": "0/-1", "above_valence_band_eV": 1.45, "below_conduction_band_eV": 3.03}]}, "structure": {"cell": {"a": 4.466, "c": 8.417}, "sites": [["Mg", "2a", 0, 0, 0], ["Al", "4d", 0, 0.5, 0.25], ["Si", "2b", 0, 0, 0.5], ["N", "8i", 0.2211, 0.2211, 0.3737]], "relaxed_in": "r²SCAN", "starting_structure": "a calculated one from the Alexandria database"}, "ground_state": {"method": "r²SCAN", "program": "our DFT code", "energy_above_hull_meV_per_atom": 43, "magnetic_order": "none"}, "notes_on_the_results": {"notes": ["VASP then ran HSE06 on five of the defect's structures and on the perfect cell, with the atoms held. Those are the states that were stable in r²SCAN or might become so, and the hybrid hasn't tested any other charge. The valence-band top is the perfect cell's highest level, moved by r²SCAN's step from its k-point to the true top, and the gap of 4.5 eV is HSE06's by our DFT code.", "A charge of +2 isn't counted, since in r²SCAN the last carrier at +2 lies on the host, and is repelled by the defect.", "As the Fermi level rises through the gap, the defect's charge seems to go from +2 to +1, then 0, then −1. (+2/+1) isn't settled, and came out 0.01 eV above the valence-band top and 4.48 eV below the conduction-band bottom. (+1/0) lies 1.23 eV above the valence-band top and 3.26 eV below the conduction-band bottom. (0/−1) lies 1.45 eV above the valence-band top and 3.03 eV below the conduction-band bottom.", "Counting from the valence-band top, the study from r²SCAN's energies, in the same gap, has (+2/+1) at 0.25 eV; (+1/0) unsettled at 0.93 eV; (0/−1) at 1.73 eV. That study's energy at a charge of 0 isn't plain r²SCAN's, whose self-interaction tends to spread a carrier. The trapped hole's energy is taken from its orbital, as calculated in the same structure without that carrier. Not all of that study's levels are settled.", "At a charge of −1, it has 4 N at 1.63 Å, where Si had 4 N at 1.75 Å. At a charge of 0, with one unpaired electron and 82% of the atoms' spin on two N, it has 4 N at 1.58 to 1.65 Å, where Si had 4 N at 1.75 Å. At a charge of +1, it has 4 N at 1.52 to 1.65 Å, where Si had 4 N at 1.75 Å, and lies 0.3 Å off the site, and two N have formed a bond of 1.63 Å. At a charge of +2, with one unpaired electron and 81% of the atoms' spin on two N, it has 4 N at 1.52 to 1.59 Å, where Si had 4 N at 1.75 Å, and two N have formed a bond of 1.65 Å.", "With self-interaction taken out, the study in r²SCAN traps a hole 1.73 eV from the valence-band top, at a charge of 0. Methods can differ by half an eV or more on such a carrier, even on one structure.", "That near the valence-band top, and at so high a charge, (+2/+1) may not lie in the gap at all, given the error of the correction for the cell's size.", "In r²SCAN another spin lay about as low at a charge of +1. The hybrid wasn't run with that spin, so such a charge may be more stable than it seems here.", "The charge 0 is stable by only 0.11 eV, which is within this method's error, so it may not be stable at all. HSE06 often makes so wide a gap too narrow, by a few tenths of an eV or, in the widest, by over 2 eV, so levels may lie further from one edge or both than is given, and one just inside the true gap may be missed."]}, "run_times": {"this_property": ["Our DFT code, r²SCAN single point (8 atoms, 5×5×5 k-mesh): 6 s on 4 vCPUs (AMD EPYC).", "Our DFT code, HSE06 single point with band energies (8 atoms, 75 k-points, bands at 4 k-points): 20 s on 16 vCPUs (AMD EPYC).", "Our DFT code, r²SCAN single point with band energies (8 atoms, 245 k-points, bands at 4 k-points): 7 s on 4 vCPUs (AMD EPYC).", "Our DFT code, r²SCAN DFPT Γ-point phonons, permittivity and Born charges with their ground state (8 atoms, 5×5×5 k-mesh, further k-points of its own for the field's response): 16 s on 4 vCPUs (Intel Xeon 6975P-C).", "pydefect, finite-size charge corrections, 25 runs: 2 to 3 s each on 4 vCPUs (AMD EPYC), summing to 62 s.", "Its runs, timed or not, include those on the perfect crystal, and the semilocal search for the defect's structures."]}}